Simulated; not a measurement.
{"formula": "Ca3MoO6", "space_group": "R-3", "property": "refractive index and optical absorption", "method": {"name": "r²SCAN by independent particles, moved to HSE06's gap, without excitons, local fields, phonons or spin–orbit coupling", "program": "dft", "known_error": "In our tests on 54 crystals with direct gaps over 1.2 eV, it missed the refractive index measured below the gap by 3% on average, while Abbe numbers were about a quarter too high, and absorption near the edge was often only half the measured."}, "notes": ["The onsets share the error of HSE06's gap. In our tests on 35 oxides of early transition metals to which it gave over 4 eV, HSE06's gap was always wider than the measured one, mostly an edge of absorption, by 1.0 eV on average.", "Coordinates of k are in the reciprocal axes of the conventional cell.", "The remaining notes are on the crystal's structure and ground state.", "The gap in r²SCAN is typically 20 to 30% too narrow, by our tests."], "values": {"refractive_index_at_long_wavelengths": 2.05, "electronic_permittivity": 4.19, "refractive_index_at_589_nm": 2.12, "refractive_index_at_589_nm_by_polarisation": {"across c": 2.13, "along c": 2.1}, "birefringence_at_long_wavelengths": 0.028, "birefringence_at_589_nm": 0.031, "abbe_number": 19, "onset_of_direct_absorption_at_1_per_μm_eV": 4.13, "onset_above_band_gap_eV": 0.11, "onset_of_direct_absorption_at_10_per_μm_eV": 4.35, "direct_absorption_at_589_nm_per_μm": 0, "efficiency_of_an_ideal_solar_cell_0.5_μm_thick_by_direct_absorption_percent": 0.0}, "structure": {"cell": {"a": 9.346, "c": 10.937}, "sites": [["Ca", "18f", 0.0423, 0.27, 0.2047], ["Mo", "3a", 0, 0, 0], ["Mo", "3b", 0, 0, 0.5], ["O", "18f", 0.0264, 0.1775, 0.8961], ["O", "18f", 0.0269, 0.185, 0.4037]], "relaxed_in": "r²SCAN", "starting_structure": "a calculated one from the Alexandria database"}, "ground_state": {"method": "r²SCAN", "program": "dft", "energy_above_hull_meV_per_atom": 0, "magnetic_order": "none"}, "notes_on_the_results": {"notes": ["Every transition is moved up by 1.03 eV, which makes the least direct gap 4.02 eV, as in HSE06. That is also its band gap.", "The transition across r²SCAN's least direct gap, at the zone-boundary point k = (0.5, 0.5, 0), is forbidden or nearly so: its Kane energy 2|p|²/m is under 0.01 eV. The first transition at that point whose mean Kane energy is 1 eV or more lies 0.79 eV higher.", "Up to 11 eV, the mean ε₂, smoothed, has peaks of 8.4 at 5.1 eV, 3.7 at 6.4 eV and 5.3 at 9.9 eV."]}, "run_times": {"this_property": ["HSE06 single point with band energies (20 atoms, 54 k-points, bands at 1 k-point): 52 s on 16 vCPUs (AMD EPYC).", "r²SCAN single point with independent-particle optics, 2 runs (20 atoms, 54 k-points): 11 s (1 k-point for the optics, 72 empty bands) and 4.9 min (100 empty bands) on 4 vCPUs (AMD EPYC).", "Together these used 34 vCPU-minutes."]}}